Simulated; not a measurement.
{"property": "hyperfine couplings of a paramagnetic defect, as ESR and ENDOR would see them", "host": "α-Al₂O₃", "formula": "Al2O3", "defect": "C on a site of O next to C on a site of O", "symbol": "C_O–C_O", "charge": -1, "spin_S": "1/2", "method": "Every coupling is calculated by DFT, and not measured, in the plane-wave PAW program VASP 6.6.1 (a patched build), with the tensors as in Szász, Hornos, Marsman and Gali (Phys. Rev. B 88, 075202). Each is under its method's name: the screened hybrid HSE06; DD-PBE0, an unscreened hybrid with a share of 1/ε∞ = 0.322 of exact exchange (with ε∞ from r²SCAN in our DFT code); the meta-GGA r²SCAN; or the GGA PBEsol. With less exact exchange a trapped carrier tends to spread further. The cell has 190 sites, on r²SCAN's lattice from our DFT code, with the Γ point alone, a cutoff of 400 eV and the PAW files Al_GW, C and O. The starting structure and the spin came from an earlier search over sites, shapes and spins, in r²SCAN and HSE06 in our DFT code. HSE06 relaxed it at that spin, aiming at forces under 0.05 eV/Å. Each method was then made self-consistent at that one structure and spin, from HSE06's orbitals. The contact term includes VASP's perturbative term for the core's polarisation at C and O, which VASP finds with a GGA's potential in every method. It leaves out the frozen core's polarisation at Al. The calculation is scalar-relativistic, with no spin–orbit coupling, and so has no g shift and no orbital term. It has no vibrations either. Nuclear spins, moments and abundances are from EasySpin's table, after Stone (IAEA INDC(NDS)-0658 and 0650).", "lab_check": "For nuclei other than transition-metal guests' own, the method passed its check against 73 measured couplings of 45 centres: HSE06's median error in a coupling's size was 7%, with 65 within 30%. DD-PBE0's was 7%, r²SCAN's 10% and PBEsol's 19%. HSE06's median error in 16 measured quadrupole couplings' sizes was 8%, and 58 of 71 centres had the point group of their source's model. Signs weren't checked, and many of the measured values were read from abstracts or from others' tables. Another 8 measured centres have no finished calculation.", "known_error": "In tests in HSE06 on a few centres, the largest coupling of the atom with the most spin changed by up to 7% in a cell twice as large (5 centres, in SiC, AlN, Si₃N₄ and HfO₂), by up to 3% with a higher cutoff and finer grids (9 centres), and by under 1% when relaxed further (10). In the first two of those tests, weaker couplings changed by up to 11% and 6%. All of those were at the Γ point. For five more centres in smaller cells of InGaZnO₄, In₂O₃ and ZnO, three of them at a mean-value point, the higher cutoff and finer grids changed none by over 4%. In narrower gaps the spin reaches further, and the errors are larger: for Se⁺ in Si, in PBEsol, 512 sites on a mesh changed the nearest Si's coupling by about 20%, and a weaker one by over a factor of two. Each PAW file was tested on a few small radicals or free ions, against all-electron X2C in PySCF in the same functional, with the coupling's operator by our own code. Each isotope below has VASP's error in a for the worst test with s-like spin, and for the worst with pure p or d spin, whose a comes from polarisation alone, where there was such a test. Those errors are percentages of the all-electron HSE06 value, and a positive one lies on the side away from zero. With p or d spin, much of r²SCAN's and PBEsol's difference from HSE06 in a is this error in the core's treatment, so b and the atoms' spins compare the functionals more fairly. The field gradients weren't tested in that way. Quadrupole couplings of B, Zn, Ga, Ge and In may be somewhat off. Searching 61 defects again, with three times the random moves, found a lower state at 7 of their 183 stable charges (4%).", "definitions": "Couplings are for H = S·A·I, with the state's whole spin S, and include the sign of the isotope's magnetic moment. The isotropic part a is the contact term. The axial part b is half of the dipolar principal value of largest size, so an axial tensor has a + 2b along its axis and a − b across it. At g = 2, 28.0 MHz splits a line by 1 mT. Vzz is the electric field gradient's principal value of largest size, and η is |Vxx − Vyy|/|Vzz|. In the methods other than HSE06, b and Vzz are from the principal values whose axes lie nearest to HSE06's. An atom's spin is the net spin, in electrons, of all the space that is nearer to it than to any other atom, so a vacancy's is shared among its neighbours. The parts by angular momentum are those within its PAW sphere, which misses much of a diffuse orbital and can take in some of a neighbour's. Places are in Å from the defect's middle. They and the axes are in the Cartesian frame of the primitive cell below. A small v is a vacancy.", "notes": ["The quadrupole coupling of Al may be somewhat too small, through its PAW file."], "structure_in_HSE06": {"in_words": "One C lies 0.71 Å from a 4-fold site of O, with 1 C at 1.59 Å, 3 Al at 1.94 to 1.99 Å and 1 O at 2.51 Å. One C lies 0.46 Å from a 4-fold site of O, with 1 C at 1.59 Å and 4 Al at 1.92 to 2.13 Å. Those two atoms are 1.59 Å apart.", "atoms_as_element_x_y_z_spin": ["C -0.33 -0.38 0.62 0.52", "C 0.33 0.38 -0.62 0.18", "Al -1.17 0.66 -1.80 0.05", "Al 1.59 -0.67 0.40 0.10", "Al -1.07 0.78 1.97 0.01", "Al 1.22 2.05 -0.09 0.01", "Al -0.99 -2.05 -0.25 0.01", "Al 1.16 -0.76 -2.21 0.00", "O -2.15 -0.76 -1.08 0.02", "O 0.60 -2.16 -1.10 0.00"]}, "spin_on_all_atoms_by_element": {"HSE06": {"Al": 0.18, "C": 0.7, "O": 0.12}, "DD-PBE0": {"Al": 0.17, "C": 0.71, "O": 0.12}, "r²SCAN": {"Al": 0.17, "C": 0.7, "O": 0.13}, "PBEsol": {"Al": 0.19, "C": 0.67, "O": 0.15}}, "isotopes": {"¹³C": {"I": "1/2", "γ/2π_MHz/T": 10.708, "natural_abundance_percent": 1.07, "tests_on_radicals": {"with s-like spin": {"all_electron_a_in_HSE06_MHz": 288, "VASP's_error_percent": {"HSE06": 1, "r²SCAN": 9, "PBEsol": 5}}, "with pure p spin": {"all_electron_a_in_HSE06_MHz": 83.2, "VASP's_error_percent": {"HSE06": 5, "r²SCAN": 40, "PBEsol": 19}}, "VASP's_error_in_b_in_HSE06_percent": 3}}, "²⁷Al": {"I": "5/2", "γ/2π_MHz/T": 11.103, "Q_barn": 0.1466, "natural_abundance_percent": 100.0, "tests_on_radicals": {"with s-like spin": {"all_electron_a_in_HSE06_MHz": 640, "VASP's_error_percent": {"HSE06": -1, "r²SCAN": -5, "PBEsol": 0}}, "with pure p spin": {"all_electron_a_in_HSE06_MHz": -118, "VASP's_error_percent": {"HSE06": 4, "r²SCAN": 11, "PBEsol": -4}}, "VASP's_error_in_b_in_HSE06_percent": 0}}, "¹⁷O": {"I": "5/2", "γ/2π_MHz/T": -5.774, "Q_barn": -0.0256, "natural_abundance_percent": 0.038, "tests_on_radicals": {"with s-like spin": {"all_electron_a_in_HSE06_MHz": -275, "VASP's_error_percent": {"HSE06": 3, "r²SCAN": 15, "PBEsol": 6}}, "with pure p spin": {"all_electron_a_in_HSE06_MHz": -58.8, "VASP's_error_percent": {"HSE06": 5, "r²SCAN": 69, "PBEsol": 19}}, "VASP's_error_in_b_in_HSE06_percent": 2}}}, "about_the_shells": "No symmetry was imposed on the runs. The approximate point group has those of the crystal's operations that keep the nearby atoms within 0.07 Å (0.2 Å in a flexible network, if its bonds match), and the main spins and their couplings within 15%, in HSE06 or on a mesh if one was run. Spins and tensors are averaged over it, since the supercell and its k-point often have less symmetry than the defect. Where they split like nuclei by more than that, the group found is too low. A shell is the nuclei of one element that lie about as far from the defect's middle and whose principal values match within about 5% of the largest, by symmetry or by chance. Its values are their mean, and its place, neighbours and axis are those of one of them. Only the defect's own atoms, those with the most spin and the most strongly coupled are given, and none that lies nearly as close to the defect's image in the next cell. The values are for one frozen structure, whose spin can be gathered on fewer atoms than ESR finds. A real centre that hops or tunnels between like distortions shows their average, and one on another of the host's sites may differ.", "approximate_point_group": "C1", "shells": [{"nucleus": "¹³C", "count": 1, "role": "the defect's own and the one with the most spin in HSE06", "place_Å": "-0.33 -0.38 0.62", "neighbours": "1 C at 1.59 Å and 3 Al at 1.94 to 1.99 Å", "spin_on_each_atom": {"HSE06": 0.523, "DD-PBE0": 0.536, "r²SCAN": 0.531, "PBEsol": 0.473}, "spin_in_its_sphere_in_HSE06": {"s": 0.016, "p": 0.271}, "isotropic_a_MHz": {"HSE06": 50.7, "DD-PBE0": 55.1, "r²SCAN": 92.4, "PBEsol": 37.6}, "core's_part_of_a_in_HSE06_MHz": -55.4, "axial_b_MHz": {"HSE06": 49.6, "DD-PBE0": 50.5, "r²SCAN": 51.9, "PBEsol": 44.4}, "principal_values_in_HSE06_MHz": [150, 1.38, 0.78], "axis_of_b_in_HSE06": "0.92 -0.12 0.37"}, {"nucleus": "¹³C", "count": 1, "role": "the defect's own", "place_Å": "0.33 0.38 -0.62", "from_the_nearest_atom_with_the_most_spin_Å": 1.59, "neighbours": "1 C at 1.59 Å and 4 Al at 1.92 to 2.13 Å", "spin_on_each_atom": {"HSE06": 0.176, "DD-PBE0": 0.171, "r²SCAN": 0.171, "PBEsol": 0.194}, "spin_in_its_sphere_in_HSE06": {"s": 0.003, "p": 0.094}, "isotropic_a_MHz": {"HSE06": 2.59, "DD-PBE0": 3.43, "r²SCAN": 13.7}, "core's_part_of_a_in_HSE06_MHz": -20.2, "axial_b_MHz": {"HSE06": 19.3, "DD-PBE0": 18.8, "r²SCAN": 18.8, "PBEsol": 20.2}, "principal_values_in_HSE06_MHz": [41.2, -17.4, -16.0], "axis_of_b_in_HSE06": "0.84 -0.36 0.42"}, {"nucleus": "²⁷Al", "count": 1, "place_Å": "-1.17 0.66 -1.80", "from_the_nearest_atom_with_the_most_spin_Å": 2.76, "neighbours": "5 O at 1.87 to 2.05 Å and 1 C at 1.92 Å", "spin_on_each_atom": {"HSE06": 0.048, "DD-PBE0": 0.047, "r²SCAN": 0.048, "PBEsol": 0.05}, "spin_in_its_sphere_in_HSE06": {"s": 0.019, "p": 0.02, "d": 0.006}, "isotropic_a_MHz": {"HSE06": 174, "DD-PBE0": 172, "r²SCAN": 175, "PBEsol": 183}, "axial_b_MHz": {"HSE06": 8.92, "DD-PBE0": 8.86, "r²SCAN": 8.78, "PBEsol": 9.02}, "principal_values_in_HSE06_MHz": [192, 165, 164], "axis_of_b_in_HSE06": "0.84 -0.07 0.54", "quadrupole_coupling_eQVzz/h_MHz": {"HSE06": -9.92, "DD-PBE0": -10.1, "r²SCAN": -9.8, "PBEsol": -9.19}, "η_in_HSE06": 0.47}, {"nucleus": "²⁷Al", "count": 1, "place_Å": "1.59 -0.67 0.40", "from_the_nearest_atom_with_the_most_spin_Å": 1.95, "neighbours": "3 O at 1.79 to 1.84 Å and 2 C at 1.93 to 1.95 Å", "spin_on_each_atom": {"HSE06": 0.095, "DD-PBE0": 0.095, "r²SCAN": 0.093, "PBEsol": 0.095}, "spin_in_its_sphere_in_HSE06": {"s": 0.001, "p": 0.034, "d": 0.028}, "isotropic_a_MHz": {"HSE06": 0.98, "DD-PBE0": -1.69, "PBEsol": 22.5}, "axial_b_MHz": {"HSE06": 15.4, "DD-PBE0": 15.7, "r²SCAN": 15.2, "PBEsol": 14.5}, "principal_values_in_HSE06_MHz": [31.9, -15.2, -13.7], "axis_of_b_in_HSE06": "-0.65 -0.31 0.70", "quadrupole_coupling_eQVzz/h_MHz": {"HSE06": -12.7, "DD-PBE0": -12.9, "r²SCAN": -12.2, "PBEsol": -11.9}, "η_in_HSE06": 0.65}, {"nucleus": "²⁷Al", "count": 1, "place_Å": "-1.07 0.78 1.97", "from_the_nearest_atom_with_the_most_spin_Å": 1.94, "neighbours": "5 O at 1.85 to 2.05 Å and 1 C at 1.94 Å", "spin_on_each_atom": {"HSE06": 0.007, "DD-PBE0": 0.007, "r²SCAN": 0.005, "PBEsol": 0.009}, "spin_in_its_sphere_in_HSE06": {"s": -0.002, "d": 0.003}, "isotropic_a_MHz": {"HSE06": -20.5, "DD-PBE0": -22.6, "r²SCAN": -24.5, "PBEsol": -14.0}, "axial_b_MHz": {"HSE06": 2.04, "DD-PBE0": 2.05, "r²SCAN": 1.87, "PBEsol": 2.04}, "principal_values_in_HSE06_MHz": [-23.3, -21.9, -16.5], "axis_of_b_in_HSE06": "0.19 0.44 0.88", "quadrupole_coupling_eQVzz/h_MHz": {"HSE06": -14.1, "DD-PBE0": -14.3, "r²SCAN": -13.8, "PBEsol": -13.5}, "η_in_HSE06": 0.38}, {"nucleus": "²⁷Al", "count": 1, "place_Å": "-0.99 -2.05 -0.25", "from_the_nearest_atom_with_the_most_spin_Å": 1.99, "neighbours": "5 O at 1.81 to 2.12 Å and 1 C at 1.99 Å", "spin_on_each_atom": {"HSE06": 0.012, "DD-PBE0": 0.012, "r²SCAN": 0.012, "PBEsol": 0.013}, "spin_in_its_sphere_in_HSE06": {"s": 0.002, "p": 0.003, "d": 0.004}, "isotropic_a_MHz": {"HSE06": 13.9, "DD-PBE0": 13.4, "r²SCAN": 13.9, "PBEsol": 15.1}, "axial_b_MHz": {"HSE06": 3.05, "DD-PBE0": 3.12, "r²SCAN": 3.09, "PBEsol": 2.71}, "principal_values_in_HSE06_MHz": [19.9, 11.2, 10.4], "axis_of_b_in_HSE06": "0.03 0.93 0.37", "quadrupole_coupling_eQVzz/h_MHz": {"HSE06": -12.5, "DD-PBE0": -12.6, "r²SCAN": -12.1, "PBEsol": -12.1}, "η_in_HSE06": 0.69}, {"nucleus": "¹⁷O", "count": 1, "place_Å": "-2.80 0.82 1.18", "from_the_nearest_atom_with_the_most_spin_Å": 2.81, "neighbours": "4 Al at 1.87 to 1.93 Å", "spin_on_each_atom": {"HSE06": 0.016, "DD-PBE0": 0.016, "r²SCAN": 0.017, "PBEsol": 0.018}, "spin_in_its_sphere_in_HSE06": {"s": 0.001, "p": 0.011}, "isotropic_a_MHz": {"HSE06": -11.2, "DD-PBE0": -11.4, "r²SCAN": -12.1, "PBEsol": -10.9}, "core's_part_of_a_in_HSE06_MHz": 1.74, "axial_b_MHz": {"HSE06": -2.55, "DD-PBE0": -2.51, "r²SCAN": -2.76, "PBEsol": -2.75}, "principal_values_in_HSE06_MHz": [-16.3, -8.71, -8.69], "axis_of_b_in_HSE06": "0.89 -0.42 -0.20", "quadrupole_coupling_eQVzz/h_MHz": {"HSE06": 2.22, "DD-PBE0": 2.22, "r²SCAN": 2.12, "PBEsol": 2.05}, "η_in_HSE06": 0.89}, {"nucleus": "¹⁷O", "count": 1, "place_Å": "2.85 -0.76 -0.95", "from_the_nearest_atom_with_the_most_spin_Å": 3.56, "neighbours": "4 Al at 1.83 to 2.10 Å", "spin_on_each_atom": {"HSE06": 0.013, "DD-PBE0": 0.012, "r²SCAN": 0.013, "PBEsol": 0.015}, "spin_in_its_sphere_in_HSE06": {"s": 0.001, "p": 0.008}, "isotropic_a_MHz": {"HSE06": -10.1, "DD-PBE0": -9.93, "r²SCAN": -10.9, "PBEsol": -10.9}, "core's_part_of_a_in_HSE06_MHz": 1.27, "axial_b_MHz": {"HSE06": -1.9, "DD-PBE0": -1.81, "r²SCAN": -1.94, "PBEsol": -2.28}, "principal_values_in_HSE06_MHz": [-13.9, -8.3, -8.14], "axis_of_b_in_HSE06": "0.90 -0.44 -0.04", "quadrupole_coupling_eQVzz/h_MHz": {"HSE06": -1.95, "DD-PBE0": -1.96, "r²SCAN": -1.86, "PBEsol": -1.8}, "η_in_HSE06": 0.95}], "agreement_between_methods": {"about": "Each is against HSE06. The overlap is 1 − Σ|s − s′|/Σ(|s| + |s′|) over all atoms, and is 1 where their spins are the same. The counts and the mean are over the shells above that have a principal value of 5 MHz or more in HSE06, and the mean is of the changes' sizes, in the principal value whose axis lies nearest to that of HSE06's largest.", "DD-PBE0": {"overlap_of_the_atoms'_spins": 0.99, "shells_with_the_same_sign_of_a": "7 of 8", "same_strongest_shell": true, "mean_change_in_the_largest_principal_value_percent": 3}, "r²SCAN": {"overlap_of_the_atoms'_spins": 0.99, "shells_with_the_same_sign_of_a": "8 of 8", "same_strongest_shell": false, "mean_change_in_the_largest_principal_value_percent": 14}, "PBEsol": {"overlap_of_the_atoms'_spins": 0.95, "shells_with_the_same_sign_of_a": "8 of 8", "same_strongest_shell": true, "mean_change_in_the_largest_principal_value_percent": 16}}, "host_crystal": {"space_group": "R-3c", "primitive_cell_Å": ["-4.7596 0.0000 0.0000", "2.3798 -4.1219 0.0000", "-2.3798 1.3740 4.3321"], "supercell_matrix": [[-2, -3, -1], [0, 2, -1], [3, 0, -1]], "nearest_image_Å": 12.7}, "run_times": ["a rough start in PBEsol or PBEsol+U, an HSE06 relaxation, and the couplings in HSE06 and then in the three other methods, in VASP (190 atoms): 2,970 s on 16 vCPUs (AMD EPYC)."]}